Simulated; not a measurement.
{"formula": "Ca2PbSnTe4", "space_group": "P4/mmm", "property": "Bader charges", "method": {"name": "r²SCAN+rVV10, with Bader's analysis of the density", "program": "our DFT code", "known_error": "In our tests on over 100 crystals, our DFT code's and VASP's mean charges of an element differed by 0.01 e in the median, and by about 0.3 e at most, in perchlorates, where our DFT code's match a calculation with all the electrons."}, "notes": ["Sites are numbered by element in the order of the structure's list, and are given only where an element's atoms differ by 0.05 e or more.", "A Bader charge is not an oxidation state: in a salt it's usually smaller, and in an alloy it also counts how the atoms share the space.", "Our own script averages the atoms' charges, and gives any maximum of the density on a bond between two like atoms of a non-metal or metalloid to those atoms.", "The values leave out spin–orbit coupling.", "The remaining notes are on the crystal's structure and ground state.", "The ground state's two gaps alone don't show whether spin–orbit coupling has inverted the bands.", "Without spin–orbit coupling, the gap in r²SCAN+rVV10 of a compound of Pb, Bi or Po can be far wider than the real one, as it is in PbTe and Bi₂Te₃.", "With spin–orbit coupling a gap in r²SCAN+rVV10 is usually too narrow, unless the bands are inverted, so it needn't be nearer the real one than the gap without."], "values": {"mean_charges_e": {"Ca": 1.48, "Pb": 0.75, "Sn": 0.72, "Te": -1.11}, "charges_of_unlike_sites_e": {"Te1": -1.0, "Te2": -0.96, "Te3": -1.24}, "mean_basin_volumes_Å3": {"Ca": 15.1, "Pb": 26.8, "Sn": 25.9, "Te": 44.6}}, "structure": {"cell": {"a": 4.518, "c": 12.788}, "sites": [["Ca", "2g", 0, 0, 0.2504], ["Pb", "1c", 0.5, 0.5, 0], ["Sn", "1d", 0.5, 0.5, 0.5], ["Te", "1a", 0, 0, 0], ["Te", "1b", 0, 0, 0.5], ["Te", "2h", 0.5, 0.5, 0.2529]], "relaxed_in": "r²SCAN+rVV10", "starting_structure": "a calculated one, made by putting other elements into a structure from the Materials Project or the Crystallography Open Database and relaxing it with the learned potential PET-OMat"}, "ground_state": {"method": "r²SCAN+rVV10", "program": "our DFT code", "energy_above_hull_meV_per_atom": 9, "magnetic_order": "none"}, "run_times": {"this_property": ["Our DFT code, r²SCAN+rVV10 single point with Bader charges (8 atoms, 128 k-points): 17 s on 4 vCPUs (Intel Xeon)."]}}